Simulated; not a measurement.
{"property": "capture of carriers at a defect's level", "host": "zinc-blende InP", "formula": "InP", "space_group": "F-43m", "defect": "Mo on a site of In", "symbol": "Mo_In", "level": "(+1/0)", "series": ["Capture at the levels of Mo_In in zinc-blende InP", "Capture at the (+1/0) level of Mo_In in zinc-blende InP, alone and with a neighbouring defect", "Capture at the (+1/0) level of defects on a site of In in zinc-blende InP", "Capture at the (+1/0) level of Mo on a cation's site, in several hosts"], "method": "Every value is calculated by DFT, and not measured, in our plane-wave PAW DFT code. Each is under its method's name: the screened hybrid HSE06; DD-r²SCAN, which is r²SCAN with a share of 1/ε∞ = 0.103 of unscreened exact exchange; the middle-range hybrid HISS; or plain r²SCAN, whose gap is too narrow. The cell has 216 sites, on r²SCAN's lattice, with one mean-value k-point and smooth cutoffs centred on 300 eV (HSE06 and HISS) and 450 eV (DD-r²SCAN and r²SCAN). Each charge's start came from a search of many sites, shapes and spins in r²SCAN and HSE06. HSE06 relaxed those starts. To find two states that a downhill path joins, one charge's structure is then given the other charge and relaxed. Each method relaxed both states at those spins, and followed each along the line through the minima, with closed shells kept unpolarised. Lower electronic states were searched for at both minima's structures, and not at the other points. The points take a looser SCF tolerance than the default, which moved a test's energy by under 0.2 meV. Where the carrier leaves its orbital on the defect, the difference of the two curves is extended as a straight line. Levels have Kumagai and Oba's correction (Phys. Rev. B 89, 195205), and count from that method's own band edges. The ions beyond the cell are added, as a second vibration that a point charge displaces, to the relaxation energies, Huang–Rhys factors, light, barriers and cross-sections. Cross-sections follow Alkauskas, Yan and Van de Walle (Phys. Rev. B 90, 075202), on each method's anharmonic curves. All take HSE06's electron–phonon coupling with the bands within 26 meV of the edge, uncorrected for the cell's charge, and a point charge's Sommerfeld factor at HSE06's harmonic mean mass. That analysis is by our own code. There is no spin–orbit coupling, dispersion term, vibrational entropy or narrowing of the gap by vibrations.", "lab_check": {"result": "This kind missed most of the marks that were set before it was compared with measurements. Only its levels passed. The figures are HSE06's, mostly for Si, Ge and GaN, and no gate oxide or silicon nitride was checked.", "levels": "Passed in HSE06 and DD-r²SCAN, and missed in the other two. 55 of 57 were found, and missed by 0.13 eV on average (10% of the gap), and by up to 0.67. DD-r²SCAN's missed by 0.13, HISS's by 0.18 and r²SCAN's by 0.28. Differences within a host missed by 0.14 eV, which is 90% of their mean size, though those over 0.2 eV had the right sign in 93% of pairs. The only three in oxides (Ga₂O₃ and ZnO) were all about 0.4 eV too shallow (34 to 71% of their depth). HSE06's gaps of GaN and AlN are 8% too narrow, and the other hybrids' 5 to 16% too wide. Oxides' gaps may be further off.", "relaxation_energies": "Missed. 20 were too large by 0.17 eV on average (53% of the measured mean), as an offset and not a factor, and the other hybrids' were larger still. In GaN about 0.07 eV of that comes from how the measured ones are defined. Changes within a host were good to 28%, and those over 0.1 eV had the right sign in 96% of pairs. Ten phonon energies were 37% too low, largely as they leave out the ions beyond the cell.", "light": "Missed. All 16 energies were too low, by 0.45 eV on average (17%; DD-r²SCAN's missed by 12% and HISS's by 11%) and by up to 1.3 in ZnO, though changes over 0.2 eV within a host all had the right sign. Ten widths in GaN were within 11% on average, but their order was unreliable.", "cross_sections": "Missed badly. 30 of 44 got a value. The 16 that release under three times their relaxation energy were off by a median factor of 10, and by up to 10⁵. The other 14 were off by a median factor of about 6,000, and by up to 10¹⁰ or more, nearly all too low, as were all 7 at attractive centres.", "barriers": "Missed. The cross-sections' own had a value for only 11, which missed by 0.02 eV on average, or as much as their size. Of the 16 classical barriers on the curves, 8 were under 0.1 eV, and the rest were 0.12 to 2.3 eV. So a high barrier or a small cross-section here doesn't show that the real capture is slow."}, "known_error": "A random sample, of 69 levels of 25 defects, was repeated in HSE06 in a cell about twice as large, at one k-point. In gaps over 2 eV the levels moved by 0.3% of the gap on average, the relaxation energies by 1.5% of their mean and the barriers by 5% of theirs. In narrower gaps those were 1.3%, 7% and 27%, the last mostly in a few cases. Cross-sections typically moved under twofold, but at worst by over 10⁵ (in Ge). By the later, fuller set of those repeats, about one in nine distances between the minima, and one in seven Huang–Rhys factors, moved by 10% or more. Searching 26 crossings in all coordinates changed their barriers by about 20% of their mean, and lowered 5 by over 0.1 eV. In a small cell, VASP's HSE06 repeated 172 sums of the two relaxation energies to 0.3% of their mean in the wider gaps, and to 0.5% in the narrower. In one more it ended in another electronic state, and was 55% higher. A barrier that rests on an extended curve is rough. Searching 47 defects again, with three times the random moves, found a state that was over 0.1 eV lower at 5 of their 154 stable charges (3%), all in oxides.", "definitions": "Q is the mass-weighted distance along the straight line from the higher charge's minimum (x = 0) to the lower's (x = 1). A charge's relaxation energy is its energy at the other's structure above its own minimum. Its phonon energy is from the cell's curvature along Q about that minimum, and its Huang–Rhys factor counts the phonons in its relaxation. A barrier on the curves is the least classical energy at which the two states meet, with the carrier at its band's edge. Tunnelling or a crossing off the line can make a real activation energy far lower, and a repulsive centre's field adds to it. Marcus's is (released − λ)²/4λ, for the mean relaxation energy λ, where the two are within twofold. A capture is inverted if it releases more than the final charge's relaxation energy. Light's energies are vertical ones, between the level and that band's edge. They're given where they lie in the gap and both charges keep the carrier on the defect, and don't show that it glows. A width is at half height, for a Gaussian. It takes one vibration along the line for all those in the cell, and so is narrower than they would give wherever soft and stiff ones both take part. A cross-section is for direct capture by many phonons alone, into one final structure, and is the coefficient over √(3kT/m), with the density-of-states mass. It leaves out capture through excited or hydrogen-like states, other vibrations, Auger capture and light, so a real one can be far larger. The carrier is taken to be in its band, though many oxides trap holes by themselves. A host's atom between the sites, with an empty site beside it, has sometimes just swung aside by about 1 Å, with its bonds whole. A small v is a vacancy.", "notes_with_values_in_HSE06_unless_they_name_another_method": ["Some of these results are doubtful; see the notes after them."], "band_gap_eV": {"HSE06": 1.35, "DD-r²SCAN": 1.48, "HISS": 1.73, "r²SCAN": 1.03}, "level_above_valence_band_eV": {"HSE06": 1.05, "DD-r²SCAN": 1.15, "HISS": 1.19, "r²SCAN": 0.89}, "distance_between_the_minima_u½Å": {"HSE06": 1.38, "DD-r²SCAN": 1.38, "HISS": 1.4, "r²SCAN": 1.33}, "longest_move_of_an_atom_Å": {"HSE06": 0.04, "DD-r²SCAN": 0.04, "HISS": 0.04, "r²SCAN": 0.04}, "part_of_each_relaxation_energy_from_ions_beyond_the_cell_eV": 0.03, "states": [{"charge": 1, "net_spin_μB": 2, "structure_in_HSE06": "One Mo lies on a 4-fold site of In, with 4 P at 2.39 Å.", "relaxation_energy_eV": {"HSE06": 0.1, "DD-r²SCAN": 0.09, "HISS": 0.11, "r²SCAN": 0.09}, "phonon_energy_meV": {"HSE06": 17, "DD-r²SCAN": 17, "HISS": 18, "r²SCAN": 17}, "Huang_Rhys_factor": {"HSE06": 4.7, "DD-r²SCAN": 4.5, "HISS": 5.0, "r²SCAN": 4.2}}, {"charge": 0, "net_spin_μB": 1, "structure_in_HSE06": "One Mo lies on a 4-fold site of In, with 4 P at 2.39 Å.", "relaxation_energy_eV": {"HSE06": 0.1, "DD-r²SCAN": 0.09, "HISS": 0.11, "r²SCAN": 0.09}, "phonon_energy_meV": {"HSE06": 18, "DD-r²SCAN": 17, "HISS": 19, "r²SCAN": 17}, "Huang_Rhys_factor": {"HSE06": 4.6, "DD-r²SCAN": 4.5, "HISS": 5.0, "r²SCAN": 4.2}}], "electron_capture": {"reaction": "Mo_In(+1) + e⁻ → Mo_In(0)", "centre": "attractive", "energy_released_eV": {"HSE06": 0.3, "DD-r²SCAN": 0.33, "HISS": 0.54, "r²SCAN": 0.14}, "barrier_on_the_curves_eV": {"HSE06": 0.11, "DD-r²SCAN": 0.14, "HISS": 0.41, "r²SCAN": 0.01}, "Marcus's_barrier_eV": {"HSE06": 0.11, "DD-r²SCAN": 0.15, "HISS": 0.43, "r²SCAN": 0.01}, "emitted_light_eV": {"HSE06": 0.21, "DD-r²SCAN": 0.24, "HISS": 0.43, "r²SCAN": 0.05}, "its_width_at_0_K_eV": {"HSE06": 0.11, "DD-r²SCAN": 0.11, "HISS": 0.12}, "absorbed_light_that_frees_the_carrier_eV": {"HSE06": 0.4, "DD-r²SCAN": 0.43, "HISS": 0.65, "r²SCAN": 0.23}, "doubts_on_the_cross_section": "In HSE06 the capture releases over three times its relaxation energy, where one vibration gives far too little, and other routes usually take over. The coupling along the line is very weak, as it is where symmetry forbids it, so other vibrations, or a band just past the edge, may carry the capture. An attractive centre often captures much faster through its hydrogen-like states.", "direct_multiphonon_cross_section_at_300_K_cm²": {"HSE06": 7.2e-21, "DD-r²SCAN": 2.8e-21, "HISS": 4.8e-24, "r²SCAN": 7.3e-20}, "its_range_among_the_hybrids_in_decades": 3.2, "in_HSE06": {"coupling_eV_per_u½Å": 0.0, "coupling_taken_at": "Mo_In(0)", "Sommerfeld_factor_at_300_K": 3.8, "coefficient_at_300_K_cm³_per_s": 2.9e-13, "cross_section_cm²": {"150 K": 3.4e-21, "450 K": 1.1e-20}, "its_activation_energy_near_300_K_eV": 0.03}}, "hole_capture": {"reaction": "Mo_In(0) + h⁺ → Mo_In(+1)", "centre": "neutral", "energy_released_eV": {"HSE06": 1.05, "DD-r²SCAN": 1.15, "HISS": 1.19, "r²SCAN": 0.89}, "barrier_on_the_curves_eV": {"HSE06": "over 2.5", "DD-r²SCAN": "over 2.5", "HISS": "over 2.5", "r²SCAN": 2.11}, "Marcus's_barrier_eV": {"HSE06": 2.36, "DD-r²SCAN": "over 2.5", "HISS": "over 2.5", "r²SCAN": 1.84}, "emitted_light_eV": {"HSE06": 0.95, "DD-r²SCAN": 1.05, "HISS": 1.08, "r²SCAN": 0.8}, "its_width_at_0_K_eV": {"HSE06": 0.11, "DD-r²SCAN": 0.11, "HISS": 0.12, "r²SCAN": 0.11}, "absorbed_light_that_frees_the_carrier_eV": {"HSE06": 1.14, "DD-r²SCAN": 1.24, "HISS": 1.3, "r²SCAN": 0.97}, "doubts_on_the_cross_section": "In HSE06 the capture releases over three times its relaxation energy, where one vibration gives far too little, and other routes usually take over. The coupling along the line is very weak, as it is where symmetry forbids it, so other vibrations, or a band just past the edge, may carry the capture. The coupling is that of one of several orbitals of nearly the same energy, so the carrier's own may differ.", "direct_multiphonon_cross_section_at_300_K_cm²": {"HSE06": "under 1e-24", "DD-r²SCAN": "under 1e-24", "HISS": "under 1e-24", "r²SCAN": "under 1e-24"}, "in_HSE06": {"coupling_eV_per_u½Å": 0.0003, "coupling_taken_at": "Mo_In(+1)", "Sommerfeld_factor_at_300_K": 1.0}}, "agreement_between_methods": {"the_level_lies": {"in the gap's upper half": "HSE06, DD-r²SCAN, HISS and r²SCAN"}, "the_lower_barrier_on_the_curves_is": {"the electron's": "HSE06, DD-r²SCAN, HISS and r²SCAN"}, "the_electron's_capture_is": {"inverted": "HSE06, DD-r²SCAN, HISS and r²SCAN"}, "the_hole's_capture_is": {"inverted": "HSE06, DD-r²SCAN, HISS and r²SCAN"}, "range_of_λ_among_the_hybrids_as_percent_of_its_mean": 15}, "atoms_in_HSE06": {"orbital_that_takes_the_carrier": "By Löwdin's projections at x = 0.5 and one k-point, which can make like atoms differ, it has 70% on Mo1 (mostly d), and 2% on the half of the atoms that is furthest from the defect.", "bonds_and_near_distances_that_change_most_Å_from_+1_to_0": ["In6–P1 2.619 → 2.586", "In7–P1 2.619 → 2.586", "In1–P3 2.618 → 2.585", "In2–P4 2.619 → 2.586", "In5–P2 2.618 → 2.585", "In4–P4 2.618 → 2.586"], "columns": "atom | place at x = 0, in Å from the defect's middle | move to x = 1, in Å | moments at x = 0 and 1, in μB | Bader charges likewise", "nearest_atoms": ["Mo1 | 0.00 0.00 0.00 | 0.00 0.00 0.00 | 1.57 0.79 | 1.09 0.97", "P1 | -1.38 1.38 -1.38 | 0.00 0.00 0.00 | 0.02 0.01 | -0.95 -0.95", "P2 | 1.38 1.39 1.38 | 0.00 0.00 0.00 | 0.02 0.01 | -0.95 -0.95", "P3 | 1.38 -1.38 -1.39 | 0.00 0.00 0.01 | 0.02 0.01 | -0.95 -0.95", "P4 | -1.39 -1.38 1.38 | 0.01 0.00 0.00 | 0.02 0.01 | -0.95 -0.95", "In1 | 2.94 -2.94 0.02 | -0.02 0.01 -0.03 | 0.02 0.00 | 0.98 0.97", "In2 | 0.02 -2.94 2.94 | -0.03 0.01 -0.01 | 0.02 0.00 | 0.98 0.97", "In3 | -0.03 -2.94 -2.95 | 0.03 0.01 0.02 | 0.02 0.00 | 0.98 0.96", "In4 | -2.95 -2.94 -0.03 | 0.02 0.02 0.03 | 0.02 0.00 | 0.98 0.96", "In5 | 2.94 2.95 -0.03 | -0.02 -0.02 0.03 | 0.02 0.00 | 0.98 0.96", "In6 | -2.94 2.95 0.02 | 0.02 -0.01 -0.03 | 0.02 0.00 | 0.98 0.97", "In7 | 0.02 2.95 -2.95 | -0.03 -0.01 0.01 | 0.02 0.00 | 0.98 0.97"]}, "curves_in_HSE06": {"columns": "x | Q in u½Å | the cell's energy in eV above its own minimum, of Mo_In(+1) | of Mo_In(0). Brackets mark a point that the curve leaves out, as one charge's electrons are changing their state there or before it, and a dash one that wasn't obtained.", "points": ["-6.71 | -9.29 | 2.582 | –", "-4.82 | -6.67 | 1.385 | (2.066)", "-3.08 | -4.27 | 0.587 | 1.072", "-1.45 | -2.01 | 0.134 | 0.400", "0.00 | 0.00 | 0.000 | 0.068", "0.25 | 0.35 | 0.004 | 0.039", "0.50 | 0.69 | 0.017 | 0.017", "0.75 | 1.04 | 0.038 | 0.004", "1.00 | 1.38 | 0.068 | 0.000", "2.41 | 3.34 | 0.404 | 0.146", "3.85 | 5.33 | 1.061 | 0.612", "5.26 | 7.28 | 2.040 | 1.413", "6.70 | 9.28 | 3.414 | 2.615"]}, "host_crystal": {"primitive_cell_Å": ["2.9534 -2.9534 0.0000", "-2.9534 0.0000 -2.9533", "2.9534 2.9534 0.0000"], "supercell_matrix": [[-3, -6, -3], [-3, 0, 3], [-3, 0, -3]], "nearest_image_Å": 17.7, "means_over_directions_in_r²SCAN": {"optical_permittivity": 9.74, "static_permittivity": 12.7, "mean_longitudinal_optical_phonon_meV": 42}, "masses_of_one_band_and_valley_in_HSE06": {"electron": {"density_of_states": 0.081, "harmonic_mean": 0.081}, "hole": {"density_of_states": 0.68, "harmonic_mean": 0.17}}}, "notes_on_the_results": {"notes_with_values_in_HSE06_unless_they_name_another_method": ["In this host bonds that should be equal can come out slightly unequal. "]}, "run_times": ["HSE06 relaxation and search for lower electronic states in our DFT code, 3 runs (216 atoms): 30 to 116 s each on one H100.", "HSE06 in our DFT code: both charges' relaxations, the points of both curves, and the searches for lower electronic states (216 atoms): 542 s on one H100.", "HSE06 relaxation of the perfect supercell, and band edges in the primitive cell, in our DFT code (216 atoms): 16 s on one H200.", "HSE06 electron–phonon couplings with the band edges in our DFT code (216 atoms): 337 s on one H100.", "DD-r²SCAN in our DFT code: both charges' relaxations, the points of both curves, and the searches for lower electronic states (216 atoms): 934 s on one H100.", "DD-r²SCAN relaxation of the perfect supercell, and band edges in the primitive cell, in our DFT code (216 atoms): 17 s on one H100.", "HISS in our DFT code: both charges' relaxations, the points of both curves, and the searches for lower electronic states (216 atoms): 650 s on one H100.", "HISS relaxation of the perfect supercell, and band edges in the primitive cell, in our DFT code (216 atoms): 27 s on one H200.", "r²SCAN in our DFT code: both charges' relaxations, the points of both curves, and the searches for lower electronic states (216 atoms): 4,859 s on 32 vCPUs (AMD EPYC 9755).", "r²SCAN relaxation of the perfect supercell, and band edges in the primitive cell, in our DFT code (216 atoms): 38 s on 32 vCPUs (AMD EPYC)."]}